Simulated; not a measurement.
{"formula": "Mn2B", "space_group": "I4/mcm", "property": "relaxed structure and ground state", "method": {"name": "r²SCAN+D3", "program": "dft", "in_general": "The crystal is relaxed with density functional theory in a plane-wave PAW code, using r²SCAN+D3, with spin. That is r²SCAN, a meta-GGA functional, with the D3(BJ) correction for dispersion forces. DFT starts from a learned potential's guess (PET-MAD or PET-OMat) where that lies near the starting structure, and from the starting structure too where the guess goes far. A few collinear magnetic orders are tried wherever a moment survives, and the relaxation keeps the starting symmetry unless such an order lowers it. All this is at 0 K, for perfectly ordered crystals, without zero-point energy, spin–orbit coupling or a Hubbard U. D3 adds an attraction between pairs of atoms, whose strength goes by their elements and their numbers of neighbours. It is used with Becke–Johnson damping and without its three-body term. D4 has one, but its pair terms differ too, since they depend on charges and have other fitted numbers. In the binding between layers, chains or molecules, that difference outweighed the triples in about half of 38 crystals that we compared. For some elements the pairs' strength can change abruptly with the number of neighbours, which put steps of up to 75 meV per atom in the energies of their measured crystals as we scaled the cells. Such steps turned up with Cr, Mn, Fe, Co, Ni, Ge, Mo, Tc, Ru, Pd, In, Sn, W, Re, Tl and Pb, though seldom with some of them.", "caveats": ["In our tests, without D3, r²SCAN made most magnetic metals' net moments too large, a few by over half. A weak moment can be several times too large, and even a large one may not be real."]}, "notes": ["In our tests, without D3, r²SCAN made most magnetic metals' net moments too large, a few by over half. A weak moment can be several times too large, and even a large one may not be real.", "The dispersion term of r²SCAN+D3 can change abruptly with an atom's number of neighbours. As we scaled measured crystals' cells, this put steps of up to 75 meV per atom in the energies of some with Mn. We didn't check this crystal or its elements' references for such a step. One could make its cell and energy wrong."], "values": {"volume_Å3_per_atom": 9.04, "density_g_per_cm3": 7.39, "formation_energy_eV_per_atom": -0.313, "band_gap_eV": 0.0, "magnetic_order": "ferrimagnetic", "net_spin_moment_μB_per_formula_unit": 0.07, "largest_atomic_spin_moment_μB": 2.56}, "structure": {"cell": {"a": 5.078, "c": 4.208}, "sites": [["Mn", "8h", 0.1623, 0.6623, 0], ["B", "4a", 0, 0, 0.25]], "relaxed_in": "r²SCAN+D3", "starting_structure": "a measured one from the Crystallography Open Database", "before_relaxation": {"space_group": "I4/mcm", "cell": {"a": 5.148, "c": 4.208}, "sites": [["Mn", "8h", 0.163, 0.663, 0], ["B", "4a", 0, 0, 0.25]]}}, "measured": ["Measured at an unlisted temperature: a = 5.148 Å and c = 4.208 Å (Acta Chemica Scandinavica, 1950; COD 1511237). The relaxed volume is 2.7% smaller. In the measured cell, the relaxed fractional coordinates put every atom within 0.01 Å of its measured place."], "notes_on_the_results": {"notes": ["Relaxed Mn₂B: space group I4/mcm, 6 atoms in the primitive cell, 9.04 Å³ per atom, 7.39 g/cm³", "Neighbours: Mn has 4 B at 2.17 Å and 11 Mn at 2.33 to 2.69 Å. B has 2 B at 2.10 Å and 8 Mn at 2.17 Å.", "Formation energy: −0.313 eV per atom, from antiferromagnetic δ-Mn (space group Im-3m, not its usual form) and α-rhombohedral B (space group R-3m).", "Magnetism: ferrimagnetic, with a net moment of 0.07 μB per formula unit (μ₀M = 0.032 T). Spins are opposed in all of the Mn–Mn pairs at 2.33 Å and in all at 2.45 Å. The moments within atomic spheres, whose radii are about 0.4 of each atom's shortest bond and so grow with it, are Mn 2.46, 0.14 and −2.56 μB.", "This is the lowest state found from 17 collinear starts. On the structure relaxed from parallel spins, rougher runs with fewer k-points give the states these energies in meV per magnetic atom, by the share of Mn–Mn pairs that are opposed: half at 2.39 Å, half at 2.41 Å and half at 2.68 Å, −249; all at 2.39 Å, all at 2.41 Å and half at 2.68 Å (2.0 μB on Mn), −206; all at 2.39 Å, none at 2.41 Å and half at 2.68 Å (1.8 μB on Mn), −89; all at 2.39 Å, half at 2.41 Å and half at 2.68 Å (1.9 μB on Mn), −89; parallel (1.8 μB on Mn), 0. The order that ends lowest has all at 2.39 Å and all at 2.41 Å opposed. With each relaxed and with the full k-points, this state lies 281 meV per magnetic atom below parallel spins. The list leaves out further states, from +3.0 up. The atoms that count as magnetic here are half of the Mn.", "This order strains the crystal by up to 1.0% and shifts atoms by up to 0.01 Å, which is averaged out in the structure above.", "Band gap (r²SCAN+D3): none, so it is a metal. The density of states at the Fermi level, averaged over about 0.1 eV, is 0.30 per eV per atom. Its spin polarisation is 40%, in favour of the minority spin."], "on_the_method": {"caveats": ["Its ground state is ferrimagnetic by opposed spins, unequal in size or number, on sites that are all alike in the starting structure."]}}, "run_times": {"this_calculation": ["r²SCAN+D3 single point, 23 runs: from 3 s (6 atoms, 9×9×9 k-mesh, light settings) to 32 s (6 atoms, 12×12×12 k-mesh, spin-polarised) on 4 vCPUs (AMD EPYC), summing to 3.4 min.", "r²SCAN+D3 single point (12 atoms, 384 k-points, spin-polarised, light settings): 6 s on 16 vCPUs (AMD EPYC).", "r²SCAN+D3 relaxation (6 atoms, 9×9×9 k-mesh, spin-polarised, 12 steps): 16 s on 4 vCPUs (AMD EPYC).", "r²SCAN+D3 relaxation, 4 runs (spin-polarised): from 7 s (6 atoms, 9×9×9 k-mesh, 8 steps) to 17 s (6 atoms, 9×9×9 k-mesh, 7 steps) on 16 vCPUs, summing to 49 s.", "r²SCAN+D3 single point (6 atoms, 192 k-points, spin-polarised): 37 s on 4 vCPUs (AMD EPYC).", "r²SCAN+D3 single point with band energies (6 atoms, 12×12×12 k-mesh, bands at 621 k-points, spin-polarised): 13 s on 16 vCPUs (AMD EPYC).", "s-dftd3, D3 dispersion energies at several volumes (6 atoms): 1 s on 4 vCPUs (AMD EPYC).", "Together these used 35 vCPU-minutes."]}}